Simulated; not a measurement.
{"formula": "CuS", "space_group": "P6_3/mmc", "property": "the optical frequencies, with the atoms that move in each", "method": {"name": "lattice dynamics at Γ, starting from the crystal as relaxed in MS2", "program": "VASP 6.6.1", "run_in": "MS2", "as_run": ["VASP calculated the vibrations at Γ from displacements in MS2, for the relaxed crystal."], "in_general": "The harmonic frequencies at the zone centre of the primitive cell are calculated in the ground state's own method and magnetic order, for a metal or an insulator. They leave out the longitudinal shift, anharmonicity and the rest of the zone, so they can't show that a crystal is stable. Against 15 or more crystals' measurements, r²SCAN's and HSE06's highest frequency was typically 2 or 3% off, more if soft. Our DFT code gives the force constants, or VASP the forces on displaced atoms, from which our own scripts take them. The scripts impose the crystal's symmetry and the acoustic sum rule, and find the modes."}, "notes": ["VASP calculated the vibrations at Γ from displacements in MS2, for the relaxed crystal."], "caution": "Some of these results are doubtful; see the notes after them.", "structure": {"cell": {"a": 3.777, "c": 16.303}, "sites": [["Cu", "2c", "1/3", "2/3", 0.25], ["Cu", "4f", "1/3", "2/3", 0.6071], ["S", "2d", "1/3", "2/3", 0.75], ["S", "4e", 0, 0, 0.0643]], "relaxed_in": "MS2", "starting_structure": "a measured one from the Crystallography Open Database"}, "values": {"lowest_optical_vibration_at_Γ_in_cm⁻¹": -40, "highest_vibration_at_Γ_without_the_longitudinal_shift_in_cm⁻¹": 458}, "notes_on_the_results": {"notes": ["Optical vibrations at Γ in cm⁻¹, each with the element that has the largest share of its kinetic energy: 40i (92% Cu), 36i (98% Cu), 30i (×2, 68% Cu), 28i (×2, 69% Cu), 22 (×2, 68% Cu), 61 (×2, 77% Cu), 62 (×2, 78% Cu), 102 (87% Cu), 116 (76% Cu), 148 (100% Cu), 198 (65% S), 211 (76% S), 246 (×2, 68% S), 246 (×2, 68% S), 270 (×2, 78% S), 270 (×2, 78% S), 275 (85% S), 284 (94% S), 359 (×2, 67% S), 360 (×2, 67% S), 457 (100% S), 458 (100% S).", "An imaginary frequency means that in MS2 the crystal would distort along that vibration. Moving the atoms along the vibration at 40i cm⁻¹ would lower the space group to P6_3mc.", "By site, the lowest vibration's kinetic energy is 77% Cu1 and 16% Cu2.", "With an imaginary vibration, no element's frequency in step with its copies is given, nor the root mean square of all."], "on_the_method": {"caveats": ["An imaginary frequency means that in MS2 the crystal would distort along that vibration."]}}, "run_times": {"this_calculation": ["VASP, MS2 forces in one displaced cell for Γ phonons, 12 runs (12 atoms, 507 k-points): 5.1 to 22 min each on 16 vCPUs, summing to 2.5 h."]}}